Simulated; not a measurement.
{"material": "amorphous Mg₀.₆Ga₀.₄O₁.₂ on GaN", "family": "amorphous insulators on GaN and silicon carbide", "design": {"channel": "GaN", "host": "Mg", "guest": "Ga", "share": 0.4, "nitrogen": 0}, "what": "one cell of amorphous Mg₀.₆Ga₀.₄O₁.₂", "formula": "Ga24Mg36O72", "method": "Quenched from the melt with the learned potential PET-MAD, which also gave the vibrations, and relaxed with its cell in r²SCAN (our DFT code). The gap with vibrations is from one snapshot, so its difference from the gap at rest is noisy. A gap is at Γ. It passes over one filled level for every 20 anions, and up to as many empty ones that are spread over fewer than ten atoms. The optical permittivity is from r²SCAN in VASP.", "check_against_measurements": {"summary": "Barriers for holes were compared with 18 photoemission values from three groups, mostly of simple oxides on GaN. A change of insulator within one group's values was 0.63 eV off, against 1.03 eV for predicting no change, but among the metal oxides alone it was hardly better than predicting no change. Barriers for electrons failed the same check (1.6 eV off, no better than no change), and oxynitrides, the interface's own dipole and the other properties are unchecked.", "properties": {"barrier for holes": {"bar": "missed, with an error in a change of 0.63 eV, where 0.5 was allowed and predicting no change gives 1.03", "least_change_taken_as_resolved": "0.65 eV"}}, "failed": {"barrier for electrons": "an error in a change of 1.63 eV, against a bar of 0.50 and 1.60 for predicting no change"}}, "known_limit": "Against 12 measured cases on GaN and SiC, ten of this method's conduction edges were within about 0.8 eV, as often high as low. MgO's was about 3 eV too low, and that of an oxide of Al and Ti 1.5 eV too high. So a change in the barrier for electrons between insulators was no better than predicting none.", "caveats": ["By our own rule, a cell is partly crystallised if its cations' strongest Bragg peak is over half a perfect crystal's. Glassy ones have 0.15 to 0.4 of it, and some lie between.", "The hybrid's gaps of these glasses can miss those of real films by about 2 eV either way. Silica's is 9.9 eV against a measured 8.9 (Afanas'ev and Stesmans, 2000), and MgO's barriers on GaN are 2.3 eV for holes and 0.1 for electrons, against a measured 1.2 and 2.8 (Supardan and colleagues, 2019)."], "quench_ps": 14.4, "partly_crystallised": false, "density_g_cm3": 3.864, "optical_permittivity_zz": 3.079, "gap_ev": {"r2scan": 2.953, "hse06": 4.026, "dielectric_dependent_pbe0": 5.481, "dielectric_dependent_pbe0_with_vibrations": 5.223}, "cations": {"Ga": {"anions_around": 4.125, "median_bond_angstrom": 1.856}, "Mg": {"anions_around": 4.722, "median_bond_angstrom": 2.03}}, "largest_force_left_ev_angstrom": 0.039, "structure_from_learned_potential": {"lattice_angstrom": [[11.679, 0.0, 0.0], [0.0, 11.679, 0.0], [0.0, 0.0, 11.679]], "sites_fractional": [["O", 0.5727, 0.2412, 0.6819], ["Ga", 0.5184, 0.0766, 0.3496], ["Ga", 0.2143, 0.3205, 0.43], ["Mg", 0.8289, 0.83, 0.123], ["O", 0.1911, 0.5885, 0.6551], ["O", 0.4016, 0.427, 0.6695], ["O", 0.8018, 0.7677, 0.7203], ["O", 0.0093, 0.9136, 0.9684], ["Ga", 0.8658, 0.7031, 0.4569], ["O", 0.5781, 0.4215, 0.4637], ["Mg", 0.5925, 0.571, 0.5582], ["O", 0.9099, 0.5222, 0.1115], ["O", 0.2433, 0.2975, 0.1116], ["Mg", 0.3264, 0.7755, 0.8313], ["O", 0.6051, 0.9219, 0.5912], ["O", 0.7514, 0.2654, 0.3075], ["Mg", 0.9177, 0.8694, 0.6477], ["Mg", 0.0359, 0.7402, 0.9787], ["Ga", 0.1363, 0.5296, 0.7879], ["O", 0.074, 0.5859, 0.9192], ["O", 0.9591, 0.2735, 0.2063], ["O", 0.7511, 0.9353, 0.0081], ["Mg", 0.6344, 0.2571, 0.1838], ["O", 0.6099, 0.1287, 0.9195], ["O", 0.9271, 0.7283, 0.309], ["Ga", 0.1661, 0.7491, 0.6227], ["O", 0.0547, 0.7984, 0.7198], ["O", 0.8721, 0.7302, 0.9979], ["Ga", 0.6817, 0.6328, 0.2987], ["Mg", 0.596, 0.961, 0.9347], ["Ga", 0.0942, 0.9043, 0.8368], ["Mg", 0.7729, 0.6074, 0.0372], ["O", 0.7147, 0.717, 0.1727], ["Mg", 0.5255, 0.6866, 0.8981], ["Mg", 0.6465, 0.0111, 0.1581], ["O", 0.9723, 0.0038, 0.733], ["Ga", 0.388, 0.8976, 0.0399], ["Mg", 0.4117, 0.47, 0.828], ["O", 0.3097, 0.7929, 0.6622], ["Ga", 0.5283, 0.233, 0.8401], ["O", 0.7604, 0.4962, 0.3057], ["O", 0.6389, 0.9759, 0.3269], ["Mg", 0.0959, 0.0783, 0.3939], ["Ga", 0.7091, 0.3367, 0.6675], ["Mg", 0.8517, 0.571, 0.7115], ["O", 0.7617, 0.2941, 0.8073], ["O", 0.3068, 0.4098, 0.3315], ["Mg", 0.0584, 0.1973, 0.9266], ["O", 0.3756, 0.1967, 0.8152], ["Ga", 0.8641, 0.1517, 0.2481], ["O", 0.1194, 0.9272, 0.3171], ["O", 0.4092, 0.7379, 0.0204], ["O", 0.3581, 0.0669, 0.3739], ["Mg", 0.7914, 0.8199, 0.8884], ["O", 0.2703, 0.9046, 0.1392], ["Ga", 0.3219, 0.0973, 0.5239], ["Mg", 0.8456, 0.1686, 0.5075], ["Ga", 0.202, 0.4127, 0.0088], ["Mg", 0.8363, 0.3887, 0.1862], ["Mg", 0.4401, 0.8553, 0.578], ["O", 0.8999, 0.151, 0.9154], ["Mg", 0.5501, 0.7288, 0.1225], ["O", 0.6883, 0.495, 0.6902], ["O", 0.9166, 0.9595, 0.1841], ["O", 0.9987, 0.4587, 0.7364], ["O", 0.5077, 0.3783, 0.2023], ["O", 0.9633, 0.1986, 0.6219], ["O", 0.5379, 0.7109, 0.6306], ["O", 0.0866, 0.1105, 0.0762], ["Ga", 0.0892, 0.0984, 0.6782], ["Mg", 0.1263, 0.7532, 0.3209], ["O", 0.9144, 0.5948, 0.5522], ["O", 0.423, 0.5851, 0.4764], ["Mg", 0.856, 0.1383, 0.7551], ["O", 0.5303, 0.3809, 0.903], ["Ga", 0.9885, 0.6179, 0.2074], ["O", 0.4082, 0.0274, 0.6385], ["O", 0.1306, 0.2425, 0.7504], ["O", 0.2809, 0.6796, 0.2738], ["O", 0.2486, 0.4285, 0.8558], ["O", 0.7004, 0.6972, 0.4422], ["O", 0.5213, 0.6316, 0.2688], ["O", 0.0848, 0.5438, 0.3129], ["O", 0.1161, 0.7221, 0.4805], ["O", 0.0527, 0.3577, 0.9855], ["Mg", 0.5623, 0.4427, 0.0615], ["O", 0.7547, 0.0952, 0.627], ["Mg", 0.0735, 0.5571, 0.5016], ["O", 0.1666, 0.0646, 0.5437], ["Mg", 0.0958, 0.9457, 0.1271], ["Ga", 0.2302, 0.5264, 0.2523], ["Mg", 0.9416, 0.915, 0.3414], ["O", 0.793, 0.3277, 0.5357], ["O", 0.4092, 0.9377, 0.8842], ["O", 0.7599, 0.1347, 0.1293], ["Ga", 0.1081, 0.2316, 0.1723], ["O", 0.246, 0.5354, 0.0963], ["O", 0.5431, 0.1627, 0.4793], ["O", 0.4035, 0.8447, 0.4108], ["O", 0.8287, 0.5298, 0.8864], ["O", 0.1078, 0.3904, 0.5208], ["Mg", 0.8956, 0.0291, 0.0271], ["Ga", 0.9598, 0.4816, 0.9541], ["Ga", 0.3453, 0.0452, 0.788], ["O", 0.6202, 0.8171, 0.8486], ["Mg", 0.6925, 0.4401, 0.8702], ["O", 0.7148, 0.3611, 0.0617], ["Ga", 0.4072, 0.6971, 0.3706], ["Ga", 0.6012, 0.0878, 0.6057], ["Ga", 0.648, 0.7992, 0.6939], ["O", 0.403, 0.6294, 0.8097], ["O", 0.0865, 0.7285, 0.1441], ["O", 0.3144, 0.256, 0.5401], ["Mg", 0.3689, 0.6031, 0.6416], ["Ga", 0.0345, 0.3335, 0.651], ["Mg", 0.4757, 0.3185, 0.56], ["O", 0.5359, 0.9075, 0.0909], ["Mg", 0.381, 0.2668, 0.2067], ["O", 0.6084, 0.5909, 0.0026], ["Mg", 0.2859, 0.3083, 0.7206], ["Mg", 0.2506, 0.7116, 0.0825], ["Mg", 0.2958, 0.9282, 0.3054], ["O", 0.9246, 0.0881, 0.3817], ["Ga", 0.7195, 0.3808, 0.4087], ["Mg", 0.6903, 0.8772, 0.4496], ["O", 0.1894, 0.0245, 0.7916], ["O", 0.5112, 0.1445, 0.2073], ["Mg", 0.4714, 0.4729, 0.3406], ["Mg", 0.7544, 0.2168, 0.9677], ["O", 0.8616, 0.8622, 0.4856], ["O", 0.1655, 0.2127, 0.3245], ["O", 0.1919, 0.7947, 0.9211]]}, "structure_after_r2scan": {"lattice_angstrom": [[11.877, 0.27, 0.032], [0.27, 11.799, 0.104], [0.032, 0.104, 11.355]], "sites_fractional": [["O", 0.575, 0.2411, 0.6836], ["Ga", 0.5161, 0.0766, 0.3468], ["Ga", 0.2141, 0.3216, 0.431], ["Mg", 0.8304, 0.8255, 0.1394], ["O", 0.1812, 0.5894, 0.6487], ["O", 0.3929, 0.4205, 0.6668], ["O", 0.8051, 0.782, 0.7227], ["O", 0.0123, 0.9127, 0.971], ["Ga", 0.8634, 0.7074, 0.4546], ["O", 0.5759, 0.4216, 0.4739], ["Mg", 0.5847, 0.5771, 0.5688], ["O", 0.9134, 0.5187, 0.1193], ["O", 0.2464, 0.2994, 0.1166], ["Mg", 0.3278, 0.7679, 0.8275], ["O", 0.6082, 0.9344, 0.595], ["O", 0.7578, 0.2623, 0.3202], ["Mg", 0.9161, 0.88, 0.6485], ["Mg", 0.0386, 0.74, 0.9779], ["Ga", 0.1306, 0.5279, 0.7851], ["O", 0.0715, 0.584, 0.9211], ["O", 0.9564, 0.2602, 0.1979], ["O", 0.7475, 0.931, 0.0127], ["Mg", 0.6402, 0.2563, 0.1944], ["O", 0.6125, 0.1214, 0.9194], ["O", 0.9146, 0.7323, 0.2971], ["Ga", 0.1604, 0.7512, 0.6165], ["O", 0.0533, 0.8026, 0.7191], ["O", 0.8785, 0.7283, 0.008], ["Ga", 0.6792, 0.6353, 0.3], ["Mg", 0.5914, 0.956, 0.9326], ["Ga", 0.096, 0.9056, 0.8347], ["Mg", 0.7761, 0.6082, 0.0411], ["O", 0.7101, 0.7164, 0.1678], ["Mg", 0.5326, 0.6742, 0.8781], ["Mg", 0.6411, 0.0146, 0.15], ["O", 0.9763, 0.0094, 0.7321], ["Ga", 0.3883, 0.8916, 0.0358], ["Mg", 0.4075, 0.4621, 0.8287], ["O", 0.3046, 0.7811, 0.6529], ["Ga", 0.5248, 0.2286, 0.8451], ["O", 0.7531, 0.4953, 0.3046], ["O", 0.636, 0.9752, 0.3231], ["Mg", 0.0935, 0.083, 0.3918], ["Ga", 0.6991, 0.3439, 0.6724], ["Mg", 0.8494, 0.5597, 0.7103], ["O", 0.7603, 0.2958, 0.811], ["O", 0.3108, 0.4096, 0.3379], ["Mg", 0.057, 0.1962, 0.9288], ["O", 0.3765, 0.1922, 0.8158], ["Ga", 0.8705, 0.1356, 0.2389], ["O", 0.1224, 0.9314, 0.3133], ["O", 0.4132, 0.734, 0.0113], ["O", 0.3584, 0.0714, 0.3659], ["Mg", 0.7894, 0.8137, 0.8952], ["O", 0.2705, 0.8959, 0.1361], ["Ga", 0.3175, 0.0952, 0.5207], ["Mg", 0.8481, 0.1844, 0.497], ["Ga", 0.2017, 0.4122, 0.0096], ["Mg", 0.8383, 0.3839, 0.1905], ["Mg", 0.4362, 0.8543, 0.58], ["O", 0.9014, 0.1507, 0.9189], ["Mg", 0.5522, 0.7286, 0.1128], ["O", 0.6807, 0.5008, 0.7004], ["O", 0.9145, 0.968, 0.1859], ["O", 0.9975, 0.4577, 0.7399], ["O", 0.511, 0.3796, 0.2109], ["O", 0.966, 0.2053, 0.6168], ["O", 0.5456, 0.7244, 0.6385], ["O", 0.1064, 0.112, 0.0752], ["Ga", 0.0897, 0.1009, 0.6775], ["Mg", 0.1384, 0.7588, 0.3132], ["O", 0.912, 0.5949, 0.5503], ["O", 0.4276, 0.5921, 0.4817], ["Mg", 0.8599, 0.1461, 0.752], ["O", 0.5271, 0.3741, 0.9096], ["Ga", 0.9912, 0.6196, 0.2068], ["O", 0.3956, 0.0166, 0.636], ["O", 0.1297, 0.2406, 0.753], ["O", 0.2845, 0.6729, 0.2748], ["O", 0.2454, 0.4266, 0.8523], ["O", 0.7011, 0.7042, 0.4416], ["O", 0.5226, 0.6328, 0.2672], ["O", 0.088, 0.5419, 0.3141], ["O", 0.101, 0.7283, 0.4735], ["O", 0.057, 0.3565, 0.9904], ["Mg", 0.5635, 0.4438, 0.0673], ["O", 0.7656, 0.1006, 0.6191], ["Mg", 0.0704, 0.5604, 0.4996], ["O", 0.1667, 0.0634, 0.5412], ["Mg", 0.1011, 0.9511, 0.1216], ["Ga", 0.2324, 0.5254, 0.2531], ["Mg", 0.9493, 0.9173, 0.3473], ["O", 0.7926, 0.3398, 0.5447], ["O", 0.4101, 0.9329, 0.8781], ["O", 0.7542, 0.1339, 0.1309], ["Ga", 0.1108, 0.234, 0.1703], ["O", 0.2503, 0.5329, 0.0927], ["O", 0.5395, 0.1635, 0.477], ["O", 0.3997, 0.8463, 0.4072], ["O", 0.8303, 0.5289, 0.8896], ["O", 0.1105, 0.395, 0.5245], ["Mg", 0.8862, 0.0186, 0.018], ["Ga", 0.9621, 0.482, 0.9584], ["Ga", 0.3411, 0.0448, 0.7874], ["O", 0.6228, 0.8094, 0.8568], ["Mg", 0.6955, 0.4415, 0.8841], ["O", 0.7161, 0.361, 0.0651], ["Ga", 0.4093, 0.7007, 0.3674], ["Ga", 0.6164, 0.0955, 0.6012], ["Ga", 0.6536, 0.8097, 0.696], ["O", 0.4036, 0.6196, 0.8026], ["O", 0.0916, 0.7242, 0.1455], ["O", 0.3121, 0.2508, 0.5428], ["Mg", 0.3518, 0.5918, 0.6375], ["Ga", 0.034, 0.3344, 0.6515], ["Mg", 0.4713, 0.3129, 0.5593], ["O", 0.5303, 0.9075, 0.0925], ["Mg", 0.3877, 0.2731, 0.206], ["O", 0.6155, 0.583, 0.995], ["Mg", 0.2817, 0.305, 0.7207], ["Mg", 0.2549, 0.708, 0.0764], ["Mg", 0.2964, 0.9363, 0.3008], ["O", 0.9288, 0.0857, 0.3847], ["Ga", 0.7153, 0.3839, 0.4123], ["Mg", 0.6914, 0.881, 0.4499], ["O", 0.1887, 0.0241, 0.7957], ["O", 0.5153, 0.1502, 0.2022], ["Mg", 0.4715, 0.4763, 0.3465], ["Mg", 0.7526, 0.2159, 0.97], ["O", 0.8595, 0.8634, 0.4842], ["O", 0.1587, 0.219, 0.3291], ["O", 0.193, 0.7882, 0.9179]]}, "run_times": ["r²SCAN and HSE06 on the channel's crystal in our DFT code (4 atoms): 11 s on 16 vCPUs (Intel Xeon).", "melt, quench and vibrations of the glass with PET-MAD, 6 runs (132 atoms): 2,598 to 3,046 s each on 4 vCPUs (AMD EPYC).", "r²SCAN relaxation of the glass in our DFT code, 6 runs (132 atoms): 172 to 951 s each on 16 vCPUs (AMD EPYC, Intel Xeon).", "levels of the glass in our DFT code, once with HSE06 and twice with dielectric-dependent PBE0, 6 runs (132 atoms): 370 to 1,791 s each on 16 vCPUs (AMD EPYC, Intel Xeon).", "melt and quench of the insulator on the channel with PET-MAD, 10 runs (309 atoms): 915 to 1,760 s each on 16 vCPUs (AMD EPYC, Intel Xeon).", "r²SCAN relaxation of the stack in our DFT code, 10 runs (399 atoms): 280 to 619 s each on 16 vCPUs (AMD EPYC, Intel Xeon)."]}